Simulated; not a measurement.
{"formula": "Sr2ZnP2", "space_group": "Cmc2_1", "property": "point defect", "of": {"defect": "Zn vacancy"}, "method": {"name": "r²SCAN+rVV10 supercell at one k-point, searched from several starting structures in PBEsol, corrected for its size, and set against HSE06's band edges", "program": "VASP 6.6.1, with our DFT code for the band edges and the permittivity, and pydefect 0.10.1 for the correction"}, "notes": ["Charges from +4 to −2 were calculated, in a supercell of 50 atoms whose images lie 11.1 Å apart. There, at one mean-value k-point, away from Γ, VASP relaxed 46 defect structures with PBEsol, and then, with r²SCAN+rVV10, the best at each charge that the defect held. A relaxation stops, often at its first step in the second functional, once it is predicted to gain under 4 meV more in the first or 8 meV in the second, and that gain is counted. One that runs out of steps may have up to 50 meV left. The size correction (after Kumagai and Oba) uses a static permittivity of 14.3 to 18.2 by axis.", "The remaining notes are on the crystal's structure and ground state.", "The gap in r²SCAN+rVV10 is typically 20 to 30% too narrow, by our tests."], "caution": "Some of these results are doubtful; see the notes after them.", "structure": {"cell": {"a": 4.197, "b": 16.093, "c": 7.395}, "sites": [["Sr", "4a", 0, 0.0348, 0], ["Sr", "4a", 0, 0.2064, 0.3281], ["Zn", "4a", 0, 0.4054, 0.1412], ["P", "4a", 0, 0.165, 0.7215], ["P", "4a", 0, 0.4385, 0.7982]], "relaxed_in": "r²SCAN+rVV10", "starting_structure": "a calculated one from the Alexandria database"}, "values": {"host_band_gap_eV": 1.54, "stable_charges": [2, -2], "transition_levels": [{"charges": "+2/-2", "above_valence_band_eV": 0.19, "below_conduction_band_eV": 1.35}], "formation_energy_with_fermi_level_at_valence_band_top_eV": {"+4": 2.02, "+3": 1.69, "+2": 1.62, "+1": 1.99, "-2": 2.37}, "formation_energy_with_fermi_level_in_mid_gap_eV": 0.83, "growth_for_these_energies": {"favours_the_defect": "most", "chemical_potentials_from_elements_at_0_K_eV": {"Zn": -0.56}, "in_equilibrium_with": ["solid SrP from the Materials Project"]}, "opposite_growth": {"chemical_potentials_from_elements_at_0_K_eV": {"Zn": -0.12}, "in_equilibrium_with": ["solid Sr₄Zn₅₁ from the Materials Project", "solid SrZn₂P₂ from the Materials Project"], "adds_to_formation_energy_eV": 0.45}, "capture_of_a_carrier": {"charge_before": 2, "captures": "electron", "zero_phonon_line_eV": 1.17, "relaxation_energy_eV": 0.32, "mean_phonon_energy_meV": 20, "huang_rhys_factor": 16.0, "classical_barrier_to_nonradiative_capture_eV": 0.56, "emission_peak_if_radiative_eV": 0.85, "emission_width_at_300_K_eV": 0.31}}, "ground_state": {"method": "r²SCAN+rVV10", "program": "our DFT code", "energy_above_hull_meV_per_atom": 0, "magnetic_order": "none"}, "notes_on_the_results": {"notes": ["Aligned by the mean electrostatic potential, HSE06's valence-band top lies 0.28 eV below r²SCAN+rVV10's, and its conduction-band bottom 0.13 eV above r²SCAN+rVV10's, whose gap is 1.13 eV with the supercell's settings. Unless it is said below, a deep level stays put while those edges move, so its depth changes by that edge's shift.", "The level (+2/−2) takes more than one electron at once (negative U), and there the charge +1 lies 0.18 eV higher, 0 lies 0.27 eV higher by a hydrogen-like estimate and −1 lies 0.10 eV higher by a hydrogen-like estimate.", "At a charge of −2, its 4 nearest P (at first 2.46 to 2.77 Å away) move about 0.2 Å outwards. At a charge of +2, one P atom nearby moves 2.5 Å, into the empty site, and then has 2 P at 2.24 to 2.29 Å.", "At a charge of +4 it or the atoms near it can rearrange, but the best such structure that was found misses being stable by 0.40 eV where it comes nearest: one P atom nearby moves 2.7 Å, into the empty site, and then has 3 P at 2.27 to 2.32 Å.", "At a charge of +2 the defect can capture an electron from the conduction-band bottom, which frees 1.17 eV. The atoms then move, by 3.9 amu^½ Å in mass-weighted distance, and give 0.32 eV to phonons, so the emission peaks at 0.85 eV. Of that relaxation, 0.09 eV is the correction for the cell's size, mostly for the ions' polarisation beyond it. The motion and its forces are only those within the cell. By the forces that set off that motion, the phonons' mean energy is 20 meV, and so the Huang–Rhys factor is 16. That makes the band 0.19 eV wide at half its height in the cold, and 0.31 eV at 300 K. The two states' parabolas cross 0.56 eV up, which is the classical barrier to capture without light. Any error in HSE06's gap passes into these energies. This capture is at the level (+2/+1), 0.37 eV above the valence-band top and 1.17 eV below the conduction-band bottom. That isn't among the levels above, since the state at a charge of +1 misses being stable by 0.18 eV where it comes nearest. In that state, with one unpaired electron, one P atom nearby moves 2.5 Å, into the empty site, and then has 2 P at 2.25 to 2.31 Å. Stiff modes rule the phonons' mean energy, so the Huang–Rhys factor is a lower bound. In our tests in GaN, this method's emission peaks were 0.15 to 0.9 eV too low.", "At a charge of 0 or above, the vacancy's holes can bond the anions around it in many ways. So further starting structures brought those anions together, or moved one towards the empty site. The most promising new structures, if any, were also relaxed in r²SCAN+rVV10, and count where it finds them clearly lower. A still lower one isn't ruled out. That near the valence-band top, and at so high a charge, (+2/−2) may not lie in the gap at all, given the error of the correction for the cell's size.", "With the Fermi level less than 0.36 eV below the conduction-band bottom its energy is below zero, so it would form until it had pushed the Fermi level back.", "The size correction reaches 1.6 eV, so the energy at a charge of +4 is less sure. Only the nearest neighbours are listed, so longer bonds may be left out."], "on_the_method": {"known_error": "This sort of defect wasn't checked systematically, but donors' levels deeper than 0.1 eV were 0.4 eV from measured ones on average, and anion vacancies' 0.6 eV; formation energies were 0.5 eV off for Schottky and Frenkel pairs, nearly all in halides, and a like calculation of neutral oxygen vacancies was 0.8 eV off."}}, "run_times": {"this_property": ["Our DFT code, r²SCAN single point, 2 runs (10 atoms): 15 s (160 k-points) and 18 s (48 k-points) on 4 vCPUs (AMD EPYC).", "Our DFT code, r²SCAN single point with band energies, 2 runs (10 atoms, 48 k-points): 11 s (bands at 8 k-points) and 24 s (bands at 66 k-points) on 4 vCPUs (AMD EPYC).", "Our DFT code, HSE06 single point (10 atoms, 80 k-points): 48 s on 16 vCPUs (AMD EPYC).", "Our DFT code, r²SCAN single point with band energies (10 atoms, 80 k-points, bands at 4 k-points): 19 s on 4 vCPUs (Intel Xeon).", "Our DFT code, r²SCAN DFPT Γ-point phonons, permittivity and Born charges with their ground state (10 atoms, 120 k-points, 540-point k-mesh for the density and further k-points of its own for the field's response): 68 s on 16 vCPUs (AMD EPYC).", "pydefect, finite-size charge corrections, 52 runs: 1 to 3 s each on 4 vCPUs, summing to 1.9 min.", "Its runs, timed or not, include those on the perfect crystal, and any on an element, but not those behind its hull of competing phases."]}}